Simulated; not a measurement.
{"formula": "SrMgP3O2N5", "space_group": "P2_1/c", "property": "point defect", "of": {"defect": "La on Sr's site"}, "method": {"name": "r²SCAN supercell at one k-point, searched from several starting structures in PBEsol, corrected for its size, and set against HSE06's band edges", "program": "VASP 6.6.1, with our DFT code for the band edges and the permittivity, and pydefect 0.10.1 for the correction"}, "notes": ["Charges from +1 to −3 were calculated, in a supercell of 96 atoms whose images lie 9.6 Å apart. There, at one mean-value k-point, away from Γ, VASP relaxed 19 defect structures with PBEsol, and then, with r²SCAN, the best at each charge that the defect held. A relaxation stops, often at its first step in the second functional, once it is predicted to gain under 4 meV more in the first or 8 meV in the second, and that gain is counted. One that runs out of steps may have up to 50 meV left. The size correction (after Kumagai and Oba) uses a static permittivity of 9.3 to 10.6 by axis.", "Where La has a partly filled d or f shell, its levels are less sure, since r²SCAN misplaces such a shell.", "This La has its usual valence at a charge of +1, so at −2 and −3 the last electrons may be trapped on the host's atoms beside it. Only the nearest neighbours are listed, so longer bonds may be left out. HSE06 often makes so wide a gap too narrow, by a few tenths of an eV or, in the widest, by over 2 eV, so levels may lie further from one edge or both than is given, and one just inside the true gap may be missed. The edges' error also passes into the formation energies of charged states, and of those with a shallow or localised carrier.", "The remaining notes are on the crystal's structure and ground state.", "The gap in r²SCAN is typically 20 to 30% too narrow, by our tests."], "caution": "Some of these results are doubtful; see the notes after them.", "structure": {"cell": {"a": 6.942, "b": 6.622, "c": 13.954, "beta": 118.42}, "sites": [["Sr", "4e", 0.0188, 0.2457, 0.3935], ["Mg", "4e", 0.4797, 0.0065, 0.115], ["P", "4e", 0.2242, 0.2406, 0.7102], ["P", "4e", 0.2408, 0.7245, 0.9116], ["P", "4e", 0.4366, 0.5172, 0.1195], ["O", "4e", 0.2125, 0.0917, 0.1298], ["O", "4e", 0.2788, 0.55, 0.4502], ["N", "4e", 0.0142, 0.6997, 0.7992], ["N", "4e", 0.2295, 0.5822, 0.0029], ["N", "4e", 0.3243, 0.0239, 0.6971], ["N", "4e", 0.3911, 0.2046, 0.3381], ["N", "4e", 0.4478, 0.6889, 0.8898]], "relaxed_in": "r²SCAN", "starting_structure": "a calculated one from the Materials Project"}, "values": {"host_band_gap_eV": 5.62, "stable_charges": [1, 0], "further_charges_may_be_stable": true, "transition_levels": [{"charges": "+1/0", "above_valence_band_eV": null, "below_conduction_band_eV": null}], "formation_energy_with_fermi_level_at_valence_band_top_eV": {"+1": -2.45, "0": null}, "formation_energy_with_fermi_level_in_mid_gap_eV": 0.35, "growth_for_these_energies": {"favours_the_defect": "most", "chemical_potentials_from_elements_at_0_K_eV": {"La": -3.86, "Sr": -3.41}, "in_equilibrium_with": ["N₂ gas at 1000 K and 1 bar", "solid Mg₄P₆ON₁₂ (structure by analogy)", "solid LaP₅ from the Materials Project", "solid La₂P₃N₇ (structure by analogy)", "solid LaPO₄ from the Materials Project"]}, "unpaired_electrons": {"+1": 0, "0": 1}}, "ground_state": {"method": "r²SCAN", "program": "our DFT code", "energy_above_hull_meV_per_atom": 0, "magnetic_order": "none"}, "notes_on_the_results": {"notes": ["Aligned by the mean electrostatic potential, HSE06's valence-band top lies 0.65 eV below r²SCAN's, and its conduction-band bottom 0.20 eV above r²SCAN's, whose gap is 4.77 eV with the supercell's settings. Unless it is said below, a deep level stays put while those edges move, so its depth changes by that edge's shift.", "At a charge of +1, it has 6 N at 2.55 to 3.06 Å and 3 O at 2.57 to 3.10 Å, where Sr had 3 O at 2.57 to 3.10 Å and 6 N at 2.61 to 3.22 Å. At a charge of 0, with one unpaired electron and 79% of the atoms' spin on one La, it has 5 N at 2.62 to 3.22 Å and 3 O at 2.66 to 3.11 Å, where Sr had 3 O at 2.57 to 3.10 Å and 5 N at 2.61 to 3.04 Å. At a charge of −1, it has 5 N at 2.48 to 3.04 Å and 3 O at 2.54 to 3.28 Å, where Sr had 3 O at 2.57 to 3.10 Å and 5 N at 2.61 to 3.04 Å, and lies 0.3 Å off the site, and one N atom has moved 0.7 Å away from the defect's site. At a charge of −2, with one unpaired electron and 80% of the atoms' spin on one La, it has 2 O at 2.62 to 2.74 Å and 5 N at 2.64 to 3.23 Å, where Sr had 3 O at 2.57 to 3.10 Å and 5 N at 2.61 to 3.04 Å (of which 1 O is now 3.39 Å away), and lies 0.3 Å off the site, and one O atom has moved 0.7 Å away from the defect's site. At a charge of −3, it has 4 N at 2.56 to 2.89 Å, 2 O at 2.67 to 2.85 Å and 1 P at 2.86 Å, where Sr had 3 O at 2.57 to 3.10 Å and 5 N at 2.61 to 3.04 Å (of which 1 O is now 3.48 Å away and 1 N is now 3.36 Å away), and lies 0.4 Å off the site, and one O atom has moved 0.8 Å away from the defect's site.", "The following capture's numbers are only for information, and aren't settled, since the energy of one of its two charges isn't. At a charge of 0 the defect can capture a hole from the valence-band top, which frees 4.47 eV. The atoms then move, by 3.5 amu^½ Å in mass-weighted distance, and give 0.97 eV to phonons, so the emission peaks at 3.50 eV. Of that relaxation, 0.30 eV is the correction for the cell's size, mostly for the ions' polarisation beyond it. The motion and its forces are only those within the cell. By the forces that set off that motion, the phonons' mean energy is 69 meV, and so the Huang–Rhys factor is 14. That makes the band 0.61 eV wide at half its height in the cold, and 0.65 eV at 300 K. The two states' parabolas cross 3.1 eV up, which is the classical barrier to capture without light. Any error in HSE06's gap passes into these energies.", "At a charge of 0 the electron settles on La, whose empty 4f levels r²SCAN puts too low, so that charge's energy and levels aren't settled. At a charge of −2 the electron settles on La, whose empty 4f levels r²SCAN puts too low, so that charge's energy and levels aren't settled. Whether a charge more negative than 0 is stable isn't known, since that turns on an energy that this method can't give.", "These numbers aren't settled, and are only for information. With the Fermi level at the valence-band top, the formation energy came out at 2.02 eV at a charge of 0, 6.51 eV at −1, 11.60 eV at −2 and 17.02 eV at −3. Counted from the valence-band top, the runs put the level (+1/0) at 4.47 eV, the level (0/−1) at 4.49 eV, the level (−1/−2) at 5.09 eV and the level (−2/−3) at 5.42 eV.", "N₂ and O₂ are taken as no richer than at 1000 K and 1 bar, and all else is at 0 K. With the Fermi level less than 2.45 eV above the valence-band top its energy is below zero, so it would form until it had pushed the Fermi level back."], "on_the_method": {"known_error": "Twenty donors' levels were 0.15 eV from measured ones on average, but the seven deeper than 0.1 eV were 0.4 off and the worst 1.4; formation energies were 0.5 eV off for Schottky and Frenkel pairs, nearly all in halides, and a like calculation of neutral oxygen vacancies was 0.8 eV off."}}, "run_times": {"this_property": ["Our DFT code, r²SCAN single point (48 atoms, 18 k-points): 12 s on 16 vCPUs (Intel Xeon).", "Our DFT code, HSE06 single point with band energies (48 atoms, 8 k-points, bands at 1 k-point): 92 s on 16 vCPUs (AMD EPYC).", "Our DFT code, r²SCAN single point with band energies (48 atoms, 36 k-points, bands at 4 k-points): 18 s on 16 vCPUs (Intel Xeon).", "Our DFT code, r²SCAN DFPT Γ-point phonons, permittivity and Born charges with their ground state (48 atoms, 18 k-points, further k-points of its own for the field's response): 2.3 min on 16 vCPUs (AMD EPYC).", "pydefect, finite-size charge corrections, 22 runs: 2 to 4 s each on 4 vCPUs (AMD EPYC), summing to 47 s.", "Its runs, timed or not, include those on the perfect crystal, and any on an element, but not those behind its hull of competing phases."]}}